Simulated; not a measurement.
{"formula": "MoMn3Pd12", "space_group": "P4/mmm", "property": "magnetic ground state among collinear orders", "method": {"name": "r²SCAN", "program": "dft", "known_error": "On metals of V to Ni other than oxides and halides in our tests, it told rightly whether a magnet has a net moment or is an antiferromagnet in 82 of 96, made strong magnets' net moments 14% too large on average, and gave moments to 13 of 22 that have no magnetic order. Its competing phases and elements may have used any of our builds. Put on one zero, their energies agreed within 0.13 meV per atom in nine of ten, but about one magnetic run in fifty ended in another state."}, "notes": ["The moments are spins alone, and a site's is that within a sphere whose radius is about 0.4 of its atom's shortest bond.", "A label such as Mn1 counts that element's sites, in the structure's order.", "Moments that are too large can reverse the polarisation's sign, as they do in iron.", "In our tests r²SCAN made most magnetic metals' net moments too large, a few by over half. A weak moment can be several times too large, and even a large one may not be real."], "caution": "Some of these results are doubtful; see the notes after them.", "values": {"magnetic_order": "ferromagnetic", "kind_of_order_is_decided_in_this_method": false, "net_moment_μB_per_formula_unit": 14.59, "magnetisation_T": 0.72, "site_moments_μB": {"Mo": 0.21, "Mn1": 4.15, "Mn2": 4.21, "Pd2": 0.28, "Pd3": 0.15, "Pd4": 0.06, "Pd5": 0.21}, "spin_polarisation_at_fermi_level_percent": -16, "list_of_orders": [{"order": "parallel spins", "energy_meV_per_magnetic_atom": 0}, {"order": "spins opposed in none of the Mn1–Mn2 pairs at 3.86 Å, none of the Mn1–Mn1 pairs at 3.90 Å and all of the Mn2–Mn2 pairs at 7.94 Å", "energy_meV_per_magnetic_atom": 1.4}, {"order": "spins opposed in half of the Mn1–Mn2 pairs at 3.86 Å, none of the Mn1–Mn1 pairs at 3.90 Å and all of the Mn2–Mn2 pairs at 7.94 Å", "energy_meV_per_magnetic_atom": 12.7}, {"order": "spins opposed in all of the Mn1–Mn2 pairs at 3.86 Å, none of the Mn1–Mn1 pairs at 3.90 Å and none of the Mn2–Mn2 pairs at 7.94 Å", "energy_meV_per_magnetic_atom": 29}]}, "structure": {"cell": {"a": 3.896, "c": 15.662}, "sites": [["Mo", "1a", 0, 0, 0], ["Mn", "1b", 0, 0, 0.5], ["Mn", "2g", 0, 0, 0.2534], ["Pd", "1c", 0.5, 0.5, 0], ["Pd", "1d", 0.5, 0.5, 0.5], ["Pd", "2h", 0.5, 0.5, 0.2485], ["Pd", "4i", 0, 0.5, 0.1215], ["Pd", "4i", 0, 0.5, 0.3752]], "relaxed_in": "r²SCAN", "starting_structure": "a calculated one from the Alexandria database"}, "ground_state": {"method": "r²SCAN", "program": "dft", "energy_above_hull_meV_per_atom": 8}, "notes_on_the_results": {"notes": ["By their coarse meshes of k-points, the list's energies can be several meV off.", "The polarisation is averaged over about 0.1 eV, and is negative since it favours the minority spin.", "The magnetic order is undecided, since the lowest states are too close to rank with confidence. One of them has opposed spins and no net moment, and the values are for another.", "This is the lowest state found from 15 collinear starts. The list's distances and energies, per Mn, are from rougher runs with fewer k-points, on the structure relaxed from parallel spins. With the full k-points, and relaxed only where that promised a gain, the best other state lies 0.1 meV per Mn higher. The list leaves out further states, from +15.1 up."]}}